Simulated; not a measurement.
{"formula": "Ca12Rh5", "space_group": "I4/m", "property": "relaxed structure and formation energy", "method": {"name": "r²SCAN", "program": "dft", "known_error": "On alloys and other crystals with few anions or none in our tests, it missed measured formation enthalpies by 0.05 eV per atom and volumes by 1.5% on average. Its competing phases and elements may have used any of our builds. Put on one zero, their energies agreed within 0.13 meV per atom in nine of ten, but about one magnetic run in fifty ended in another state."}, "notes": ["A learned potential took the relaxation's first steps, and DFT finished it. No distortion of lower symmetry was looked for, except any that an order of spins or orbitals brings, so the crystal may be unstable against one.", "The hull is built from a list of measured and predicted phases of these elements, in the same method. Most of those were relaxed by a learned potential and then loosely by DFT, which in a few left the potential's cell as it was.", "In our tests the cohesive energies of 22 transition metals missed by 0.4 eV per atom on average, and a compound carries its elements' errors in proportion.", "The states at the Fermi level are averaged over about 0.1 eV.", "A label such as Ca1 counts that element's sites, in the structure's order.", "The formation energy is relative to fcc Ca and fcc Rh.", "Our list of phases has no other structure of this formula, so none was compared."], "values": {"formation_energy_eV_per_atom": -0.266, "energy_above_hull_meV_per_atom": 69, "cohesive_energy_eV_per_atom": 3.34, "band_gap_eV": 0.0, "states_at_fermi_level_per_eV_per_atom": 0.33, "unenhanced_sommerfeld_coefficient_mJ_per_K2_per_mol_of_atoms": 0.78, "density_g_per_cm3": 3.69, "volume_Å3_per_atom": 26.34, "magnetic_order": "none", "dimensions_of_bonding": 3, "is_polar": false, "nearest_neighbours_Å": {"Ca–Rh": 2.93}, "neighbours": {"Ca1": "4 Rh (1 at 2.93, 1 at 3.00 and 2 at 3.46 Å) and 7 Ca (1 at 3.18, 4 at 3.47 and 2 at 3.75 Å)", "Ca2": "4 Rh at 2.95 to 3.29 Å and 8 Ca at 3.30 to 3.75 Å", "Rh1": "8 Ca at 2.97 Å [cube]", "Rh2": "10 Ca at 2.93 to 3.46 Å"}, "lowest_mixture_of_other_formulas": [{"formula": "Ca5Rh2", "space_group": "C2/c", "share_of_atoms": 0.978, "formation_energy_eV_per_atom": -0.333, "structure_is_from": "Alexandria"}, {"formula": "CaRh2", "space_group": "P6_3/mmc", "share_of_atoms": 0.022, "formation_energy_eV_per_atom": -0.448, "structure_is_by_analogy": true}], "energy_above_that_mixture_meV_per_atom": 69}, "structure": {"cell": {"a": 11.578, "c": 6.68}, "sites": [["Ca", "8h", 0.0582, 0.3756, 0], ["Ca", "16i", 0.1126, 0.822, 0.2531], ["Rh", "2a", 0, 0, 0], ["Rh", "8h", 0.193, 0.5965, 0]], "relaxed_in": "r²SCAN", "before_relaxation": {"source": "a calculated one from the Open Quantum Materials Database", "space_group": "I4/m", "cell": {"a": 11.619, "c": 6.683}, "sites": [["Ca", "8h", 0.0595, 0.3748, 0], ["Ca", "16i", 0.1119, 0.821, 0.2527], ["Rh", "2a", 0, 0, 0], ["Rh", "8h", 0.1931, 0.5967, 0]]}}, "notes_on_the_results": {"notes": ["The relaxed crystal is itself among the listed phases, one from OQMD.", "No moments survive from a start with parallel spins."]}, "run_times": {"relaxation_and_ground_state": ["The learned potential PET-MAD, first guess at the structure, which DFT may not use (17 atoms): 9 s on 4 vCPUs (AMD EPYC).", "r²SCAN single point, 2 runs (17 atoms): 15 s (24 k-points, spin-polarised) and 16 s (81 k-points, light settings) on 4 vCPUs.", "r²SCAN single point, 2 runs (17 atoms): 11 s (81 k-points, spin-polarised, light settings) and 17 s (180 k-points) on 16 vCPUs (Intel Xeon).", "r²SCAN relaxation (17 atoms, 96 k-points, 4 steps): 13 s on 16 vCPUs (Intel Xeon).", "r²SCAN single point with band energies (17 atoms, 96 k-points, bands at 91 k-points): 30 s on 16 vCPUs (Intel Xeon).", "Together these used 22 vCPU-minutes."]}}